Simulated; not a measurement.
{"formula": "TlInS2", "space_group": "P6_3/mmc", "property": "elastic stiffness", "method": {"name": "r²SCAN, from the stresses under strains of about 1% with the atoms relaxed, at 0 K", "program": "dft", "known_error": "In our tests of r²SCAN on semiconductors and insulators without moments, the bulk modulus was typically 6% from the measured one (167 crystals), and the shear modulus 4%, mostly too high (57)."}, "notes": ["The constants are the independent ones, in Voigt's notation, with x along a and y in the plane of a and b.", "The first three moduli are a polycrystal's, as Hill's means of Reuss's and Voigt's bounds, and they give the sound speeds and the Debye temperature. The hydrostatic bulk modulus is a single crystal's, in the limit of zero pressure. The minimum conductivity is Cahill's estimate of what vibrations alone would carry in the same solid fully disordered, at high temperature, and isn't the crystal's.", "An elastically stable crystal can still have unstable vibrations.", "The values leave out spin–orbit coupling.", "The remaining notes are on the crystal's structure and ground state.", "The measured crystal that matches it was made under high pressure, and may be only metastable at normal pressure.", "With spin–orbit coupling a gap in r²SCAN is usually too narrow, so it needn't be nearer the real one than the gap without."], "caution": "The crystal's structure or ground state is in some doubt; see the notes after the results.", "structure": {"cell": {"a": 3.862, "c": 14.964}, "sites": [["Tl", "2c", "1/3", "2/3", 0.25], ["In", "2a", 0, 0, 0], ["S", "4f", "1/3", "2/3", 0.5961]], "relaxed_in": "r²SCAN", "starting_structure": "a measured one from the Crystallography Open Database"}, "values": {"bulk_modulus_GPa": 53.4, "shear_modulus_GPa": 25.2, "young_modulus_GPa": 65.2, "poisson_ratio": 0.3, "elastically_stable": true, "elastic_constants_GPa": {"C11": 90.8, "C12": 39.7, "C13": 33.0, "C33": 88.5, "C44": 23.0}, "density_g_per_cm3": 6.59, "hydrostatic_bulk_modulus_GPa": 53.4, "bulk_modulus_bounds_GPa": [53.4, 53.5], "shear_modulus_bounds_GPa": [25.0, 25.3], "universal_anisotropy_index": 0.05, "bulk_over_shear_modulus": 2.12, "young_moduli_along_x_y_z_GPa": [68.9, 68.9, 71.8], "linear_compressibilities_along_x_y_z_per_TPa": [5.92, 5.92, 6.88], "longitudinal_sound_speed_km_per_s": 3.63, "transverse_sound_speed_km_per_s": 1.95, "mean_sound_speed_km_per_s": 2.18, "debye_temperature_K": 225, "minimum_lattice_thermal_conductivity_W_per_m_K": 0.5}, "ground_state": {"method": "r²SCAN", "program": "dft", "energy_above_hull_meV_per_atom": 0, "magnetic_order": "none"}, "notes_on_the_results": {"notes": ["The remaining notes are on the crystal's structure and ground state.", "Without spin–orbit coupling, a narrow gap in r²SCAN of a compound of Sb, Te, Hg or Tl can be too wide as well as too narrow."]}, "run_times": {"this_property": ["r²SCAN relaxation in a fixed cell for the elastic constants, 4 runs (8 atoms, 363 k-points, 3 steps): 6 to 14 s each on 16 vCPUs (AMD EPYC), summing to 40 s."]}}